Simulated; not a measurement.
{"formula": "Nb2Ga3Al4", "space_group": "C2/m", "property": "plasma frequency and Fermi velocity", "method": {"name": "r²SCAN", "program": "The DFT code and BoltzTraP2 26.3.1", "known_error": "In our tests on 28 metals, its plasma frequencies missed the measured ones by 13% in the median and were mostly too high, most of all in the magnets Fe and FeSn, at 1.7 and 2.6 times the measured."}, "notes": ["BoltzTraP2 interpolated the bands from 1101 irreducible k-points. The sums over the Fermi surface are at 300 K, without spin–orbit coupling. The plasma frequency is Drude's, unscreened. All electrons are taken to have one mean free path λ, which isn't calculated. Correlations that make electrons heavier are left out."], "structure": {"cell": {"a": 9.447, "b": 3.755, "c": 8.661, "beta": 110.51}, "sites": [["Nb", "4i", 0.3533, 0, 0.7843], ["Ga", "2a", 0, 0, 0], ["Ga", "4i", 0.3203, 0, 0.4476], ["Al", "4i", 0.0195, 0, 0.6728], ["Al", "4i", 0.3229, 0, 0.111]], "relaxed_in": "r²SCAN", "starting_structure": "a calculated one from the Alexandria database"}, "values": {"plasma_frequency_eV": 2.69, "rms_fermi_velocity_1e5_m_per_s": 3.52, "resistivity_times_mean_free_path_1e-16_ohm_m2": 26.1, "lowest_plasma_frequency_eV": 2.56, "highest_plasma_frequency_eV": 2.89, "resistivity_times_mean_free_path_along_best_axis_1e-16_ohm_m2": 21.7, "resistivity_times_mean_free_path_along_worst_axis_1e-16_ohm_m2": 29.7}, "ground_state": {"method": "r²SCAN", "program": "dft", "energy_above_hull_meV_per_atom": 104, "magnetic_order": "none"}, "notes_on_the_results": {"notes": ["The plasma frequency is 2.89 eV at 6° from the normal to the ab plane, 2.60 at 6° from a and 2.56 along b, with a root mean square of 2.69. On their own k-mesh, these sums have 0.36 states per eV and atom at the Fermi level.", "The resistivity times λ is 21.7 × 10⁻¹⁶ Ω m² along c, 28.4 normal to the bc plane and 29.7 along b, with a harmonic mean of 26.1."]}, "run_times": {"this_property": ["r²SCAN single point with band energies, 5 runs (9 atoms, 384 k-points): from 8 s (bands at 320 k-points) to 19 s (bands at 1,101 k-points) on 16 vCPUs, summing to 57 s.", "BoltzTraP2, band interpolation and Boltzmann transport, 3 runs (9 atoms): from 3 s (4 bands, 164 irreducible k-points) to 7 s (5 bands, 1,101 irreducible k-points) on 4 vCPUs (AMD EPYC), summing to 13 s.", "Together these used 16 vCPU-minutes."]}}